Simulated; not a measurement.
{"formula": "Ta5Cu", "space_group": "Cmmm", "property": "electric field gradients and quadrupole couplings", "method": {"name": "r²SCAN", "program": "dft", "known_error": "In our tests on 74 crystals, 83 quadrupole couplings of various elements lay typically 10% from the measured ones, and within 25% four times in five, though small ones can be far off."}, "notes": ["The gradients are for atoms at rest. Vzz is the tensor's principal value of largest size. A coupling is the size of eQVzz/h, for the isotope's tabulated quadrupole moment Q (Stone, IAEA, INDC(NDS)-0833, 2021). A site's number counts its element's sites in the structure's order.", "Spin–orbit coupling is left out, which can move the gradients at and beside Ta. In our tests it moved some heavy elements' by next to nothing, and Bi's in Bi₂Se₃ by over half."], "caution": "Some of these results are doubtful; see the notes after them.", "structure": {"cell": {"a": 4.516, "b": 13.342, "c": 3.39}, "sites": [["Ta", "2a", 0, 0, 0], ["Ta", "4i", 0, 0.3365, 0], ["Ta", "4j", 0, 0.1637, 0.5], ["Cu", "2c", 0.5, 0, 0.5]], "relaxed_in": "r²SCAN", "starting_structure": "a calculated one from the Alexandria database"}, "values": {"sites": {"Ta1": {"Vzz_1e21_V_per_m2": 10.9, "asymmetry": 0.79, "isotope": "181Ta", "quadrupole_coupling_size_MHz": 839, "highest_NQR_line_MHz": 168}, "Ta2": {"Vzz_1e21_V_per_m2": 4.53, "asymmetry": 0.8, "isotope": "181Ta", "quadrupole_coupling_size_MHz": 347, "highest_NQR_line_MHz": 69.3}, "Ta3": {"Vzz_1e21_V_per_m2": -10.6, "asymmetry": 0.37, "isotope": "181Ta", "quadrupole_coupling_size_MHz": 812, "highest_NQR_line_MHz": 172}, "Cu": {"Vzz_1e21_V_per_m2": 0.72, "asymmetry": 0.52, "Vzz_axis": "along b", "isotope": "63Cu", "quadrupole_coupling_size_MHz": 3.84, "highest_NQR_line_MHz": 2.01}}}, "ground_state": {"method": "r²SCAN", "program": "dft", "energy_above_hull_meV_per_atom": 110, "magnetic_order": "none"}, "notes_on_the_results": {"notes": ["By Löwdin's projections, Cu's d orbitals hold 9.59 electrons, and dxy + dx²−y² − (dxz + dyz)/2 − dz² is +0.01, with z along the axis of Vzz. These counts move charge from anions to cations, so they compare only between sites with like neighbours, and to about 0.03 electron. A positive imbalance makes Vzz more positive, but uneven p orbitals, which aren't counted, often outweigh it.", "At Ta1, Ta2 and Ta3, a coarser mesh of k-points may change the gradient by up to a quarter, or by 0.04 × 10²¹ V/m² where it is small."]}, "run_times": {"this_property": ["r²SCAN single point with electric field gradients (6 atoms, 3,672 k-points): 27 s on 16 vCPUs (Intel Xeon).", "r²SCAN single point with electric field gradients (6 atoms, 1,800 k-points): 57 s on 4 vCPUs (Intel Xeon).", "r²SCAN single point (6 atoms, 864 k-points): 28 s on 4 vCPUs (Intel Xeon).", "Together these used 13 vCPU-minutes."]}}